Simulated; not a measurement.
{"formula": "V4AuGeN2", "space_group": "P-6m2", "property": "magnetic ground state among collinear orders", "method": {"name": "r²SCAN", "program": "dft", "known_error": "On metals of V to Ni other than oxides and halides in our tests, it told rightly whether a magnet has a net moment or is an antiferromagnet in 82 of 96, made strong magnets' net moments 14% too large on average, and gave moments to 13 of 22 that have no magnetic order. Its competing phases and elements may have used any of our builds. Put on one zero, their energies agreed within 0.13 meV per atom in nine of ten, but about one magnetic run in fifty ended in another state."}, "notes": ["The moments are spins alone, and a site's is that within a sphere whose radius is about 0.4 of its atom's shortest bond.", "A label such as V1 counts that element's sites, in the structure's order.", "The values with spin–orbit coupling rest on a further run, with no atom moved and the spins started along c. All the others leave it out.", "The polarisation is averaged over about 0.1 eV.", "Moments that are too large can reverse the polarisation's sign, as they do in iron.", "In our tests r²SCAN made most magnetic metals' net moments too large, a few by over half. A weak moment can be several times too large, and even a large one may not be real."], "caution": "Some of these results are doubtful; see the notes after them.", "structure": {"cell": {"a": 2.981, "c": 12.611}, "sites": [["V", "2g", 0, 0, 0.3399], ["V", "2h", "1/3", "2/3", 0.1761], ["Au", "1a", 0, 0, 0], ["Ge", "1d", "1/3", "2/3", 0.5], ["N", "2i", "2/3", "1/3", 0.2567]], "relaxed_in": "r²SCAN", "starting_structure": "a calculated one from the Open Quantum Materials Database"}, "values": {"magnetic_order": "ferrimagnetic", "kind_of_order_is_decided_in_this_method": true, "net_moment_μB_per_formula_unit": 0.09, "magnetisation_T": 0.011, "site_moments_μB": {"V1": -0.89, "V2": 0.89, "Au": 0.09, "Ge": 0.05}, "spin_polarisation_at_fermi_level_percent": 15, "with_spin_orbit": {"sizes_of_spin_moments_μB": {"V": 0.87}, "net_spin_moment_μB_per_formula_unit": 0.18}, "without_it_on_the_same_k_points": {"sizes_of_spin_moments_μB": {"V": 0.87}, "net_spin_moment_μB_per_formula_unit": 0.21}, "list_of_orders": [{"order": "the ground state's order (spins opposed in all of the V1–V2 pairs at 2.69 Å, none of the V2–V2 pairs at 2.98 Å, all of the V1–V2 pairs at 4.01 Å, none of the V1–V1 pairs at 4.04 Å and none of the V2–V2 pairs at 4.44 Å)", "energy_meV_per_magnetic_atom": 0}, {"order": "spins opposed in all of the V1–V2 pairs at 2.69 Å, none of the V2–V2 pairs at 2.98 Å, all of the V1–V2 pairs at 4.01 Å, none of the V1–V1 pairs at 4.04 Å and all of the V2–V2 pairs at 4.44 Å", "energy_meV_per_magnetic_atom": 7.5}, {"order": "spins opposed in all of the V1–V2 pairs at 2.69 Å, none of the V2–V2 pairs at 2.98 Å, all of the V1–V2 pairs at 4.01 Å, all of the V1–V1 pairs at 4.04 Å and none of the V2–V2 pairs at 4.44 Å", "energy_meV_per_magnetic_atom": 20}]}, "ground_state": {"method": "r²SCAN", "program": "dft", "energy_above_hull_meV_per_atom": 77}, "notes_on_the_results": {"notes": ["By their coarse meshes of k-points, the list's energies can be several meV off.", "Spins are opposed in all of the V1–V2 pairs at 2.69 Å and in none of the V1–V1 pairs at 2.98 Å. The pairs that N bridges at over 140° are V–N–V at 4.01 Å (179°), all opposed.", "This is the lowest state found from 18 collinear starts. The list's distances and energies, per V, are from rougher runs with fewer k-points, on the structure relaxed from parallel spins. Some spins of a parallel start turned over by themselves, so there is no relaxed parallel state to compare with. The list leaves out further states, from +30 up."]}}